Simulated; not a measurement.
{"formula": "KF·2H2O", "space_group": "Pmc2_1", "property": "point defect", "of": {"defect": "F vacancy"}, "method": {"name": "HSE06 supercell at one k-point, with the atoms held where r²SCAN+rVV10 left them after a search in PBEsol, and corrected for its size", "program": "VASP 6.6.1, with our DFT code for the band gap and the permittivities, and pydefect 0.10.1 for the correction", "known_error": "Seven anion vacancies' levels were 0.5 eV from measured ones on average."}, "notes": ["Charges from +1 to −1 were calculated, in a supercell of 64 atoms whose images lie 9.6 Å apart. There, at one mean-value k-point, away from Γ, VASP relaxed nine defect structures with PBEsol, and then, with r²SCAN+rVV10, the best at each charge that the defect held. A relaxation stops, often at its first step in the second functional, once it is predicted to gain under 4 meV more in the first or 8 meV in the second, and that gain is counted. One that runs out of steps may have up to 50 meV left. The size correction (after Kumagai and Oba) uses a static permittivity of 3.7 to 4.6 by axis.", "Only the nearest neighbours are listed, so longer bonds may be left out.", "The remaining notes are on the crystal's structure and ground state.", "The gap in r²SCAN+rVV10 is typically 20 to 30% too narrow, by our tests."], "caution": "Some of these results are doubtful; see the notes after them.", "structure": {"cell": {"a": 4.054, "b": 5.099, "c": 8.654}, "sites": [["K", "2a", 0, 0.1093, 0], ["O", "2a", 0, 0.3009, 0.2903], ["O", "2b", 0.5, 0.2068, 0.6048], ["H", "2b", 0.5, 0.2739, 0.7106], ["H", "2b", 0.5, 0.3621, 0.5386], ["H", "4c", 0.1906, 0.4054, 0.3228], ["F", "2b", 0.5, 0.4028, 0.893]], "relaxed_in": "r²SCAN+rVV10", "starting_structure": "a calculated one from the Materials Project"}, "values": {"host_band_gap_eV": 7.27, "stable_charges": [1, -1], "transition_levels": [{"charges": "+1/-1", "above_valence_band_eV": 5.74, "below_conduction_band_eV": 1.53}]}, "ground_state": {"method": "r²SCAN+rVV10", "program": "our DFT code", "energy_above_hull_meV_per_atom": 0, "magnetic_order": "none"}, "notes_on_the_results": {"notes": ["VASP then ran HSE06 on three of the defect's structures and on the perfect cell, with the atoms held. Those are the states that were stable in r²SCAN or might become so, and the hybrid hasn't tested any other charge. The valence-band top is the perfect cell's highest level, moved by r²SCAN's step from its k-point to the true top, and the gap of 7.3 eV is HSE06's by our DFT code.", "As the Fermi level rises through the gap, the defect's charge goes from +1 to −1. (+1/−1) lies 5.74 eV above the valence-band top and 1.53 eV below the conduction-band bottom. It takes more than one electron at once (negative U), and there the charge 0 lies 1.22 eV higher.", "Counting from the valence-band top, the study from r²SCAN+rVV10's energies, in the same gap, has (+1/−1) at 5.48 eV.", "At a charge of +1, one H atom nearby moves 1.0 Å, and then has 1 O at 1.00 Å, while 4 other H atoms move 0.5 to 0.8 Å. At a charge of −1, one H atom nearby moves 2.0 Å, into the empty site, and then has 1 H at 0.75 Å, while one other H atom moves 1.6 Å.", "HSE06 often makes so wide a gap too narrow, by a few tenths of an eV or, in the widest, by over 2 eV, so levels may lie further from one edge or both than is given, and one just inside the true gap may be missed."]}, "run_times": {"this_property": ["Our DFT code, r²SCAN single point, 2 runs (16 atoms): 8 s (48 k-points) and 15 s (210 k-points) on 4 vCPUs (AMD EPYC).", "Our DFT code, r²SCAN single point with band energies (16 atoms, 48 k-points, bands at 85 k-points): 7 s on 16 vCPUs (AMD EPYC).", "Our DFT code, r²SCAN single point with band energies, 2 runs (16 atoms, 48 k-points): 8 s (bands at 8 k-points) and 10 s (bands at 16 k-points) on 4 vCPUs (AMD EPYC).", "Our DFT code, HSE06 single point (16 atoms, 32 k-points): 20 s on 16 vCPUs (Intel Xeon).", "Our DFT code, r²SCAN single point with band energies (16 atoms, 108 k-points, bands at 4 k-points): 14 s on 4 vCPUs (Intel Xeon).", "Our DFT code, r²SCAN DFPT Γ-point phonons, permittivity and Born charges with their ground state (16 atoms, 48 k-points, further k-points of its own for the field's response): 39 s on 4 vCPUs (AMD EPYC 9R45).", "pydefect, finite-size charge corrections, 11 runs: 1 to 3 s each on 4 vCPUs (AMD EPYC), summing to 19 s.", "Its runs, timed or not, include those on the perfect crystal, and the semilocal search for the defect's structures."]}}